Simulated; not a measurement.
{"formula": "HfNb5", "space_group": "Cmmm", "property": "relaxed structure and formation energy", "method": {"name": "r²SCAN", "program": "dft", "known_error": "On alloys and other crystals with few anions or none in our tests, it missed measured formation enthalpies by 0.05 eV per atom and volumes by 1.5% on average. Its competing phases and elements may have used any of our builds. Put on one zero, their energies agreed within 0.13 meV per atom in nine of ten, but about one magnetic run in fifty ended in another state."}, "notes": ["A learned potential took the relaxation's first steps, and DFT finished it. No distortion of lower symmetry was looked for, except any that an order of spins or orbitals brings, so the crystal may be unstable against one.", "The values with spin–orbit coupling rest on a further run, with no atom moved. All the others leave it out.", "The hull is built from a list of measured and predicted phases of these elements, in the same method. Most of those were relaxed by a learned potential and then loosely by DFT, which in a few left the potential's cell as it was.", "In our tests the cohesive energies of 22 transition metals missed by 0.4 eV per atom on average, and a compound carries its elements' errors in proportion.", "The states at the Fermi level are averaged over about 0.1 eV.", "A label such as Nb1 counts that element's sites, in the structure's order.", "The formation energy is relative to hcp Hf and bcc Nb."], "structure": {"cell": {"a": 4.699, "b": 10.027, "c": 4.745}, "sites": [["Hf", "2a", 0, 0, 0], ["Nb", "2c", 0.5, 0, 0.5], ["Nb", "4i", 0, 0.3256, 0], ["Nb", "4j", 0, 0.1723, 0.5]], "relaxed_in": "r²SCAN", "before_relaxation": {"source": "a calculated one from the Alexandria database", "space_group": "Cmmm", "cell": {"a": 4.729, "b": 10.051, "c": 4.741}, "sites": [["Hf", "2a", 0, 0, 0], ["Nb", "2c", 0.5, 0, 0.5], ["Nb", "4i", 0, 0.3261, 0], ["Nb", "4j", 0, 0.1723, 0.5]]}}, "values": {"formation_energy_eV_per_atom": 0.043, "energy_above_hull_meV_per_atom": 43, "cohesive_energy_eV_per_atom": 6.38, "band_gap_eV": 0.0, "states_at_fermi_level_per_eV_per_atom": 1.5, "unenhanced_sommerfeld_coefficient_mJ_per_K2_per_mol_of_atoms": 3.54, "density_g_per_cm3": 9.55, "volume_Å3_per_atom": 18.63, "magnetic_order": "none", "formation_energy_with_spin_orbit_eV_per_atom": 0.041, "band_gap_with_spin_orbit_eV": 0.0, "states_at_fermi_level_with_spin_orbit_per_eV_per_atom": 1.5, "dimensions_of_bonding": 3, "is_polar": false, "nearest_neighbours_Å": {"Nb–Nb": 2.8, "Hf–Nb": 2.93}, "neighbours": {"Hf": "14 Nb (8 at 2.93, 2 at 3.26 and 4 at 3.34 Å)", "Nb1": "10 Nb (4 at 2.92, 4 at 2.95 and 2 at 3.29 Å) and 4 Hf at 3.34 Å", "Nb2": "11 Nb (6 at 2.80 to 2.95 and 5 at 3.34 to 3.50 Å) and 3 Hf (2 at 2.93 and 1 at 3.26 Å)", "Nb3": "12 Nb (6 at 2.82 to 2.92 and 6 at 3.29 to 3.46 Å) and 2 Hf at 2.93 Å"}, "lowest_mixture_of_other_formulas": [{"formula": "Nb", "share_of_atoms": 0.833}, {"formula": "Hf", "share_of_atoms": 0.167}], "energy_above_that_mixture_meV_per_atom": 43}, "notes_on_the_results": {"notes": ["Another structure of this formula, one from Alexandria in space group Cmmm too, lies 3 meV per atom below the crystal, which counts as a tie, and has nearly the same volume.", "No lower state came from starting with parallel or opposed spins."]}, "run_times": {"relaxation_and_ground_state": ["The learned potential PET-MAD, first guess at the structure, which DFT may not use (6 atoms): 15 s on 4 vCPUs (AMD EPYC).", "r²SCAN single point, 17 runs: from 11 s (6 atoms, 288 k-points, spin-polarised, light settings) to 83 s (12 atoms, 144 k-points, spin-polarised, light settings) on 4 vCPUs, summing to 6.8 min.", "r²SCAN relaxation (6 atoms, 320 k-points, 5 steps): 34 s on 4 vCPUs (Intel Xeon).", "r²SCAN single point with band energies (6 atoms, 420 k-points, bands at 342 k-points): 6 s on 16 vCPUs (AMD EPYC).", "r²SCAN single point with density of states (6 atoms, 162 k-points, 1,296-point k-mesh for the density of states): 15 s on 4 vCPUs (Intel Xeon).", "r²SCAN+SOC single point with density of states (6 atoms, 162 k-points, 1,296-point k-mesh for the density of states): 27 s on 16 vCPUs (Intel Xeon).", "Together these used 40 vCPU-minutes."]}}